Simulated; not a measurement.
{"material": "GaN with B on 4.17% of the cation sites, as a (0001) film at 0% biaxial strain", "series": ["GaN with n B on cation sites, in a cell of 48 formula units, as a film at 0% strain: the number n changes", "GaN with 2 B on cation sites, in a cell of 48 formula units, as a film: the strain changes"], "method": "Plane-wave PAW DFT in our DFT code, with static nuclei, in a neutral periodic cell of 48 formula units, Ga46B2N48. Structures were searched with the learned potential PET-MAD, which also proposed the steps, and relaxed on r²SCAN+rVV10's forces at the k-point (¼, ¼, ¼). Values in r²SCAN, PBEsol and LDA are each relaxed again in that functional, on its own lattice, and HSE06's are single points on the r²SCAN+rVV10 structures. Energies, gaps and charges are taken on four k-points that include Γ, after a search for lower electronic states, which also tries spin in the main method, and in the others if the gap is narrow. A gap is between the last filled and the first empty level there, a defect's included. The smooth cutoff is centred at 570 eV, or 510 eV in HSE06. The film is a bulk cell with no surfaces, whose plane is held at this strain from the same composition's stress-free wurtzite phase (positive is tensile). Its height is free. The cations are in one fixed quasi-random arrangement. Coordinations are Hoppe's effective ones, with their weighted bond lengths. The dopants' and vacancies' sites aren't searched again in the reversed state, so it can differ in energy. Uniform reversal is a climbing elastic band on which the columns of atoms along c are held in step. The atoms are otherwise free. A barrier is its top over the starting state. That top wasn't tested for a second unstable direction, so a lower way may lie beside it. The polarisation is half the charge that a reversal moves along c, by Berry phases. Those phases, and the images' and the reversed state's energies, are at (¼, ¼, ¼). The steepest slope is the field along c at which the band's own path would run downhill throughout. Nothing is relaxed in a field, so it only estimates the intrinsic coercive field. Real films switch by nuclei and moving walls, at lower fields. The free path holds no atoms, and its barrier depends on the cell's size. It was searched with PET-MAD, on which its way between the saddles rests. The other methods have only the saddle that is highest in the main one.", "known_errors": ["The checks against measurements give mean differences, for r²SCAN+rVV10 unless another method is named. Our marks were set beforehand. A value's is in brackets, and changes between compositions or stresses have to be within 50% of their size, with 80% going the right way.", "The polarisation, against the remanent one of AlScN, AlBN, AlYN, AlGdN, GaScN and ZnMgO films: 7% off on 15 values (mark 10%); the changes are 37% off; 6 of 6 go the right way. This met our marks.", "The steepest slope of a uniform reversal's energy against its polarisation, in stress-free cells, against alloy films' coercive fields: 4.0 times as large on 9 values (mark 50%). This missed our marks. In clamped AlScN it's 6 times. Films switch by nuclei and moving walls.", "That slope's relative changes, against those of coercive fields: the changes are 39% off; 12 of 14 go the right way. This met our marks.", "Barriers have no measured values. Other dopants weren't checked, nor the effects of vacancies.", "VASP's r²SCAN+rVV10 differs by 1% on 6 barriers (of 228 meV per formula unit on average).", "In undoped crystals, on 24 barriers (of 409 meV per formula unit on average), the differences from the RPA are 3% for r²SCAN+rVV10, 4% for r²SCAN, 8% for PBEsol, 4% for LDA and 2% for HSE06.", "The free path is searched twice, the second time harder, and the lower sound one is kept. ", "Our DFT code warns that the Berry phases' mesh is coarse, but 2×2×4 k-points changed 7 polarisations by 0.2% at most.", "Another quasi-random arrangement of the dopants changed 12 uniform barriers by 4% on average, and 19 meV per formula unit at most."], "starting_state": {"r²SCAN+rVV10": {"a_A": 3.151, "c_A": 5.134, "c_over_a": 1.629, "mean_u": 0.3766, "least_and_most_buckling_of_a_column_A": [0.6, 0.78], "volume_per_cation_site_A3": 22.07, "by_element": {"Ga": {"coordination": 4.0, "bond_A": 1.941, "bader_charge_e": 1.67}, "B": {"coordination": 4.0, "bond_A": 1.656, "bader_charge_e": 2.2}, "N": {"coordination": 3.8, "bond_A": 1.916, "bader_charge_e": -1.69}}, "mean_stress_in_the_plane_GPa": -0.1}, "gap_eV": {"r²SCAN+rVV10": 2.47, "HSE06": 3.37}}, "uniform_reversal": {"by the layered hexagonal structure": {"motion": "Each buckled layer flattens, and buckles the other way.", "barrier_meV_per_formula_unit": {"r²SCAN+rVV10": 538.9, "r²SCAN": 526.1, "PBEsol": 517.1, "LDA": 546.0, "HSE06": 532.8}, "polarisation_uC_per_cm2": {"r²SCAN+rVV10": 136.5, "r²SCAN": 135.9, "PBEsol": 136.1, "LDA": 139.0}, "steepest_slope_as_a_field_there_and_back_MV_per_cm": {"r²SCAN+rVV10": [43.0, 43.0], "r²SCAN": [41.5, 41.5], "PBEsol": [41.3, 41.3], "LDA": [44.0, 44.0]}, "reversed_state's_energy_meV_per_formula_unit": {"r²SCAN+rVV10": 0.0, "r²SCAN": 0.0, "PBEsol": 0.0, "LDA": 0.0}, "r²SCAN+rVV10": {"anions'_mean_travel_against_the_cations_A": 1.267, "effective_charge_of_an_anion_over_that_travel_e": -2.97, "images": {"charge_switched_uC_per_cm2": [0.0, 5.2, 19.7, 43.8, 74.3, 105.4, 136.5, 167.7, 198.8, 229.3, 253.4, 267.9, 273.0], "energy_meV_per_formula_unit": [0.0, 11.6, 73.1, 210.7, 378.7, 497.7, 539.6, 497.7, 378.6, 210.5, 72.9, 11.6, 0.0], "largest_force_left_eV_per_A": 0.03}}, "top": {"r²SCAN+rVV10": {"a_A": 3.151, "c_A": 5.144, "c_over_a": 1.633, "mean_u": 0.5, "least_and_most_buckling_of_a_column_A": [0.0, 0.0], "volume_per_cation_site_A3": 22.11, "by_element": {"Ga": {"coordination": 3.1, "bond_A": 1.849, "bader_charge_e": 1.7}, "B": {"coordination": 3.0, "bond_A": 1.483, "bader_charge_e": 2.28}, "N": {"coordination": 2.9, "bond_A": 1.805, "bader_charge_e": -1.72}}, "mean_stress_in_the_plane_GPa": -16.1}, "gap_eV": {"r²SCAN+rVV10": 2.59, "HSE06": 3.46}}}}, "lowest_free_path_found": {"search": "PET-MAD relaxed 10 paths, towards 1 reversed state. The one that was kept, by its r²SCAN+rVV10 top, began as the route by the layered hexagonal structure, taken by single columns. It has 22 high summits in PET-MAD, of which r²SCAN+rVV10 refined 1.", "barrier_meV_per_formula_unit": {"r²SCAN+rVV10": 115.8, "r²SCAN": 109.5, "PBEsol": 108.4, "LDA": 116.3, "HSE06": 107.1}, "r²SCAN+rVV10": {"barrier_eV_per_cell": 5.56, "barrier_over_the_lowest_uniform_one": 0.21, "columns_at_the_top": {"under a fifth of the way": 10, "on their way": 1, "over four fifths of the way": 13}}, "top": {"r²SCAN+rVV10": {"a_A": 3.151, "c_A": 5.229, "c_over_a": 1.66, "mean_u": 0.5164, "least_and_most_buckling_of_a_column_A": [-0.81, 0.8], "volume_per_cation_site_A3": 22.48, "by_element": {"Ga": {"coordination": 3.9, "bond_A": 1.934, "bader_charge_e": 1.67}, "B": {"coordination": 4.0, "bond_A": 1.639, "bader_charge_e": 2.23}, "N": {"coordination": 3.8, "bond_A": 1.906, "bader_charge_e": -1.69}}, "mean_stress_in_the_plane_GPa": -1.9}, "gap_eV": {"r²SCAN+rVV10": 2.39, "HSE06": 3.28}}}, "changes": {"from": "GaN with B on 4.17% of the cation sites, stress-free", "the barrier to uniform reversal by the layered hexagonal structure, in meV per formula unit": {"r²SCAN+rVV10": 66.5, "r²SCAN": 54.1, "PBEsol": 63.6, "LDA": 71.7, "HSE06": 63.8, "methods_agree_on_the_sign": "yes"}, "the barrier on the lowest free path found, in meV per formula unit": {"r²SCAN+rVV10": 1.0, "r²SCAN": 0.9, "PBEsol": 0.8, "LDA": 0.8, "HSE06": 2.3, "methods_agree_on_the_sign": "too close to tell"}, "the polarisation that reverses by the layered hexagonal structure, in μC/cm²": {"r²SCAN+rVV10": 0.0, "r²SCAN": 0.0, "PBEsol": 0.0, "LDA": 0.0, "methods_agree_on_the_sign": "too close to tell"}}, "r²SCAN+rVV10_structure_at_the_top_by_the_layered_hexagonal_structure": {"cell_A": [[9.452, 0.0, 0.0], [0.0, 10.914, 0.0], [0.0, 0.0, 10.287]], "fractional_positions": {"Ga": "0.9966 0.9999 0.9724; 0.1641 0.2509 0.9722; 0.9955 0.1646 0.2345; 0.1676 0.4106 0.2281; 0.0100 0.9976 0.4638; 0.1755 0.2379 0.4648; 0.9999 0.1669 0.7033; 0.1672 0.4165 0.7086; 0.0001 0.4997 0.9850; 0.1656 0.7484 0.9894; 0.9900 0.6690 0.2245; 0.1692 0.9210 0.2079; 0.0045 0.5021 0.4537; 0.1736 0.7618 0.4470; 0.0034 0.6667 0.7158; 0.1683 0.9169 0.7289; 0.3343 0.9990 0.9719; 0.5032 0.2525 0.9744; 0.3388 0.1619 0.2054; 0.5088 0.4257 0.2257; 0.4912 0.2409 0.4627; 0.3324 0.1652 0.7332; 0.4968 0.4141 0.7139; 0.3329 0.4995 0.9873; 0.5018 0.7456 0.9527; 0.3465 0.6687 0.2233; 0.5071 0.9053 0.2017; 0.3336 0.5002 0.4533; 0.4929 0.7613 0.4866; 0.3293 0.6655 0.7165; 0.4982 0.9210 0.7356; 0.6707 0.0011 0.9717; 0.8328 0.2501 0.9798; 0.6664 0.1664 0.2350; 0.8245 0.4287 0.2235; 0.6535 0.9980 0.4650; 0.8324 0.2560 0.4601; 0.6671 0.1671 0.7010; 0.8359 0.4158 0.7161; 0.6676 0.5014 0.9551; 0.8317 0.7497 0.9593; 0.8264 0.9048 0.2413; 0.6612 0.5047 0.4829; 0.8308 0.7457 0.4804; 0.6657 0.6676 0.7164; 0.8344 0.9182 0.6989", "B": "0.3337 0.9989 0.4674; 0.6663 0.6678 0.2209", "N": "0.9961 0.9936 0.2370; 0.1693 0.2424 0.2307; 0.9974 0.1676 0.4626; 0.1698 0.4101 0.4682; 0.0029 0.9997 0.6993; 0.1682 0.2488 0.7063; 0.9995 0.1656 0.9752; 0.1658 0.4168 0.9685; 0.0026 0.4990 0.2257; 0.1683 0.7517 0.2253; 0.0039 0.6730 0.4513; 0.1966 0.9322 0.4663; 0.0005 0.5010 0.7130; 0.1669 0.7514 0.7110; 0.9971 0.6670 0.9890; 0.1617 0.9149 0.9706; 0.3413 0.9940 0.1807; 0.5012 0.2546 0.2291; 0.3345 0.1346 0.4644; 0.4988 0.4121 0.4593; 0.3316 0.0009 0.7589; 0.4974 0.2479 0.7080; 0.3340 0.1712 0.9742; 0.5026 0.4187 0.9802; 0.3325 0.4988 0.2178; 0.5312 0.7363 0.2198; 0.3358 0.6677 0.4508; 0.4689 0.9304 0.4685; 0.3335 0.5005 0.7228; 0.4933 0.7534 0.7196; 0.3350 0.6681 0.9890; 0.5067 0.9132 0.9687; 0.6642 0.9989 0.2374; 0.8302 0.2565 0.2202; 0.6675 0.1678 0.4705; 0.8307 0.4242 0.4575; 0.6649 0.9985 0.6994; 0.8341 0.2498 0.7198; 0.6664 0.1662 0.9655; 0.8318 0.4178 0.9821; 0.6655 0.5321 0.2239; 0.8034 0.7344 0.2221; 0.6587 0.6726 0.5076; 0.8317 0.9149 0.4630; 0.6659 0.4954 0.7141; 0.8383 0.7518 0.7177; 0.6684 0.6657 0.9294; 0.8331 0.9153 0.9772"}}, "run_times": ["one route's r²SCAN+rVV10 relaxations and elastic bands in our DFT code, with starts and steps from PET-MAD (96 atoms): 823 s on 8 vCPUs (Intel Xeon).", "a search for paths with PET-MAD, and its r²SCAN+rVV10 saddles in our DFT code, 2 runs (96 atoms): 1,993 to 3,891 s each on 16 vCPUs (Intel Xeon).", "r²SCAN+rVV10 single points in our DFT code, with a search for lower electronic states and Bader charges (96 atoms): 597 s on 8 vCPUs (Intel Xeon).", "the phases, bands and saddle relaxed again in r²SCAN, in our DFT code, with steps from PET-MAD (96 atoms): 702 s on 8 vCPUs (AMD EPYC).", "r²SCAN single points in our DFT code, with a search for lower electronic states (96 atoms): 147 s on 8 vCPUs (Intel Xeon).", "the phases, bands and saddle relaxed again in PBEsol, in our DFT code, with steps from PET-MAD (96 atoms): 608 s on 8 vCPUs (Intel Xeon).", "PBEsol single points in our DFT code, with a search for lower electronic states (96 atoms): 122 s on 8 vCPUs (Intel Xeon).", "the phases, bands and saddle relaxed again in LDA, in our DFT code, with steps from PET-MAD (96 atoms): 541 s on 8 vCPUs (Intel Xeon).", "LDA single points in our DFT code, with a search for lower electronic states (96 atoms): 120 s on 8 vCPUs (Intel Xeon).", "HSE06 single points in our DFT code, with a search for lower electronic states (96 atoms): 30 s on one H100.", "r²SCAN+rVV10 single points in our DFT code, with a search for lower electronic states and Berry phases (96 atoms): 127 s on 16 vCPUs (Intel Xeon).", "r²SCAN single points in our DFT code, with a search for lower electronic states and Berry phases (96 atoms): 296 s on 8 vCPUs (Intel Xeon).", "PBEsol single points in our DFT code, with a search for lower electronic states and Berry phases (96 atoms): 348 s on 8 vCPUs (Intel Xeon).", "LDA single points in our DFT code, with a search for lower electronic states and Berry phases (96 atoms): 208 s on 8 vCPUs (Intel Xeon)."]}